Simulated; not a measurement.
{"formula": "Pd4Ag4Au", "space_group": "I4/mmm", "property": "optical response and colour of a metal", "method": {"name": "r²SCAN", "program": "dft", "known_error": "In our tests on 21 metals, its reflectance near 633 nm missed the measured one by 4 percentage points in the median, but by 19 to 28 in copper, TiN and AuAl₂, and in an earlier test by 38 in VN."}, "notes": ["The spectrum is that of independent particles, without local fields or spin–orbit coupling. The free electrons' damping isn't calculated, but taken as 0.1 eV. The transitions between bands are smeared by 0.1 eV, and their lifetimes, which would smooth peaks and dips, are left out.", "A reflectance is a flat surface's at normal incidence, and the colour is that of its mirror reflection in daylight. They and ε are means over polarisations. The film is free-standing and has that mean ε, and the sunlight is AM1.5G. The sphere is far smaller than the wavelength, and a value for a range is a mean over photon energy.", "r²SCAN puts the filled d bands of Ag too high, so any transitions from them begin too low, in a true metal by some tenths of an eV.", "The lowest plasmon is taken as the first energy at which ε₁ rises through zero with an ε₂ under 2, or under 5 if that zero is sharp."], "values": {"unscreened_plasma_energy_of_free_electrons_eV": 5.75, "polarisation_of_plasmon_and_onset": "none, as they are those of the mean ε", "lowest_plasmon_eV": null, "interband_onset_eV": null, "reflectance_percent": {"450 nm": 53, "550 nm": 59, "633 nm": 60, "650 nm": 61}, "permittivity_at_633_nm": {"ε1": -6.7, "ε2": 18}, "interband_ε2": {"0.5 eV": 41, "0.75 eV": 25, "1 eV": 21, "1.25 eV": 22, "1.5 eV": 20, "2 eV": 17, "3 eV": 9.9, "5 eV": 4.7}, "plasmonic_quality_−ε1/ε2_at_633_nm": 0.38, "colour_CIELAB": {"L*": 81, "a*": 0, "b*": 5, "C*": 5}, "sunlight_absorbed_by_an_opaque_piece_percent": 36, "daylight_through_a_10_nm_film_percent": 28, "width_of_hyperbolic_range_eV": 0.0, "absorption_of_a_small_sphere_in_water_um2_per_um3": {"400 to 700 nm": 21, "700 to 1350 nm": 5.9}, "mean_interband_ε2_from_800_to_2500_nm": 24}, "structure": {"cell": {"a": 8.462, "c": 4.063}, "sites": [["Pd", "8i", 0.3375, 0, 0], ["Ag", "8h", 0.3316, 0.3316, 0], ["Au", "2a", 0, 0, 0]], "relaxed_in": "r²SCAN", "starting_structure": "a calculated one from the Alexandria database"}, "ground_state": {"method": "r²SCAN", "program": "dft", "energy_above_hull_meV_per_atom": 9, "magnetic_order": "none"}, "notes_on_the_results": {"notes": ["The free electrons' plasma energy is 5.75 eV (5.8 across c and 5.7 along c). The mean ε₁ first rises through zero at 6.68 eV, but with an ε₂ of 2.6 that is too damped to count as a plasmon. With such a loss a zero counts only if its width is under a fifth of its energy, and this one's width is 4.92 eV. The mean ε has no plasmon up to 24 eV.", "The mean ε₂ of the transitions between bands is already over 1 at 0.3 eV, the lowest energy that is looked at, so no onset is given.", "At 633 nm, depending on the polarisation, it reflects 61% across c and 59% along c, a contrast of 2 points.", "The absorption of a small sphere of it in water has no strong, clear peak between 0.5 and 5 eV, but rises to 98 μm² per μm³ by 5 eV. The sphere's plasmon needs ε₁ near −3.5 and a small ε₂.", "From 6.63 eV to 6.72 eV, ε₁ is negative for one polarisation and positive for another. But to count as hyperbolic it has to be larger in size than ε₂ in both, and no such range is 0.05 eV wide. Within that stretch it comes nearest at 6.67 eV, where ε is −0.05 + 2.6i across c and 0.06 + 2.7i along c."]}, "run_times": {"this_property": ["r²SCAN single point with independent-particle optics (9 atoms, 375 k-points, 150 bands, k·p interpolation between the k-points): 1.9 min on 4 vCPUs (AMD EPYC)."]}}